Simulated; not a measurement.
{"formula": "Ta3Rh", "space_group": "P4/mmm", "property": "electric field gradients and quadrupole couplings", "method": {"name": "r²SCAN", "program": "dft", "known_error": "In our tests on 74 crystals, 83 quadrupole couplings of various elements lay typically 10% from the measured ones, and within 25% four times in five, though small ones can be far off."}, "notes": ["The gradients are for atoms at rest. Vzz is the tensor's principal value of largest size. A coupling is the size of eQVzz/h, for the isotope's tabulated quadrupole moment Q (Stone, IAEA, INDC(NDS)-0833, 2021). A site's number counts its element's sites in the structure's order.", "Spin–orbit coupling is left out, which can move the gradients at and beside Ta. In our tests it moved some heavy elements' by next to nothing, and Bi's in Bi₂Se₃ by over half."], "caution": "Some of these results are doubtful; see the notes after them.", "structure": {"cell": {"a": 3.245, "c": 6.416}, "sites": [["Ta", "1a", 0, 0, 0], ["Ta", "2h", 0.5, 0.5, 0.2545], ["Rh", "1b", 0, 0, 0.5]], "relaxed_in": "r²SCAN", "starting_structure": "a calculated one from the Alexandria database"}, "values": {"sites": {"Ta1": {"Vzz_1e21_V_per_m2": 22.1, "asymmetry": 0.0, "Vzz_axis": "along c", "isotope": "181Ta", "quadrupole_coupling_size_MHz": 1695, "highest_NQR_line_MHz": 363}, "Ta2": {"Vzz_1e21_V_per_m2": 3.96, "asymmetry": 0.0, "Vzz_axis": "along c", "isotope": "181Ta", "quadrupole_coupling_size_MHz": 303, "highest_NQR_line_MHz": 65.0}, "Rh": {"Vzz_1e21_V_per_m2": -9.92, "asymmetry": 0.0}}}, "ground_state": {"method": "r²SCAN", "program": "dft", "energy_above_hull_meV_per_atom": 75, "magnetic_order": "none"}, "notes_on_the_results": {"notes": ["By Löwdin's projections, Ta1's d orbitals hold 4.20 electrons, and dxy + dx²−y² − (dxz + dyz)/2 − dz² is +0.01, with z along the axis of Vzz; Ta2's d orbitals hold 3.98 electrons, and dxy + dx²−y² − (dxz + dyz)/2 − dz² is +0.03, with z along the axis of Vzz. These counts move charge from anions to cations, so they compare only between sites with like neighbours, and to about 0.03 electron. A positive imbalance makes Vzz more positive, but uneven p orbitals, which aren't counted, often outweigh it.", "At Rh, a coarser mesh of k-points may change the gradient by up to a quarter, or by 0.04 × 10²¹ V/m² where it is small.", "The remaining notes are on the crystal's structure and ground state.", "The crystal lies 75 meV per atom above another structure of this formula, one built by analogy with a form of Nb₃Rh, in space group Pm-3n."]}, "run_times": {"this_property": ["r²SCAN single point with electric field gradients (4 atoms, 14,872 k-points): 17 s on 16 vCPUs (Intel Xeon).", "r²SCAN single point with electric field gradients (4 atoms, 5,776 k-points): 49 s on 4 vCPUs (Intel Xeon).", "r²SCAN single point (4 atoms, 3,150 k-points): 27 s on 4 vCPUs (Intel Xeon).", "Together these used 9.6 vCPU-minutes."]}}